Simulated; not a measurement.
{"formula": "WTeSe", "space_group": "P-3m1", "property": "effective masses", "method": {"name": "r²SCAN+rVV10 without spin–orbit coupling or phonons, as the bare bands' conductivity masses, averaged over each edge's carriers at 300 K", "program": "The DFT code and BoltzTraP2 26.3.1", "known_error": "In our tests against HSE06 with spin–orbit coupling, r²SCAN's mean masses were 8% off for the electrons of 12 semiconductors and 13% off for the holes of nine, which were mostly too light."}, "notes": ["A carrier's mass is the harmonic mean over directions.", "The distance to the next band is the least at one k-point, among the states within 0.1 eV of the edge.", "Spin–orbit coupling on its heavy atoms can change the masses markedly.", "Values are capped at 50 mₑ. A heavier mass is only rough, and the interpolation's noise can make it far too light.", "The remaining notes are on the crystal's structure and ground state.", "Without spin–orbit coupling, a narrow gap in r²SCAN+rVV10 of a compound of Sb, Te, Hg or Tl can be too wide as well as too narrow.", "With spin–orbit coupling a gap in r²SCAN+rVV10 is usually too narrow, so it needn't be nearer the real one than the gap without."], "values": {"electron_mass_mₑ": 0.47, "electron_masses_by_direction_mₑ": {"in the ab plane": 0.31, "along c": "over 50"}, "electron_density_of_states_mass_mₑ": 1.5, "effective_density_of_conduction_states_at_300_K_per_cm3": 4.8e+19, "conduction_bottom_at": "K", "distance_to_the_next_conduction_band_eV": 0.0, "hole_mass_mₑ": 0.83, "hole_masses_by_direction_mₑ": {"in the ab plane": 0.55, "along c": "over 50"}, "hole_density_of_states_mass_mₑ": 1.3, "effective_density_of_valence_states_at_300_K_per_cm3": 3.9e+19, "valence_top_at": "K", "distance_to_the_next_valence_band_eV": 0.13}, "structure": {"cell": {"a": 3.412, "c": 27.419}, "sites": [["W", "2d", "1/3", "2/3", 0.1181], ["W", "2d", "1/3", "2/3", 0.632], ["Te", "2d", "1/3", "2/3", 0.3005], ["Te", "2d", "1/3", "2/3", 0.4355], ["Se", "2d", "1/3", "2/3", 0.8225], ["Se", "2d", "1/3", "2/3", 0.9412]], "relaxed_in": "r²SCAN+rVV10", "starting_structure": "a calculated one from the Alexandria database"}, "ground_state": {"method": "r²SCAN+rVV10", "program": "dft", "energy_above_hull_meV_per_atom": 50, "magnetic_order": "none"}, "notes_on_the_results": {"notes": ["Electrons, whose edge lies at K: 0.31 mₑ in the ab plane and over 28000 along c, with a harmonic mean of 0.47. Their density-of-states mass, with all bands and valleys, is 1.53 mₑ. Two bands meet at the edge, to within 5 meV.", "Holes, whose edge lies at K: 0.55 mₑ in the ab plane and 390 along c, with a harmonic mean of 0.83. Their density-of-states mass, with all bands and valleys, is 1.34 mₑ. At the edge's own wavevector, the next band lies 0.14 eV lower. Among the states within 0.1 eV of the edge, that vertical distance falls to about 0.13 eV.", "The remaining notes are on the crystal's structure and ground state.", "Another structure of this formula, one from Alexandria in space group C2/m, lies 34 meV per atom below the crystal."]}, "run_times": {"this_property": ["r²SCAN+rVV10 single point with band energies, 5 runs (12 atoms, 144 k-points): from 9 s (bands at 27 k-points) to 34 s (bands at 320 k-points) on 16 vCPUs (AMD EPYC), summing to 98 s.", "r²SCAN+rVV10 single point with band energies, 2 runs (12 atoms, 144 k-points): 14 s (bands at 1 k-point) and 17 s (bands at 10 k-points) on 4 vCPUs (AMD EPYC).", "BoltzTraP2, band interpolation and Boltzmann transport (12 atoms, 5 bands, 150 irreducible k-points): 12 s on 4 vCPUs (AMD EPYC).", "Together these used 29 vCPU-minutes."]}}